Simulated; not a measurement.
{"formula": "Y2Sn5", "space_group": "Pmmn", "property": "Bader charges", "method": {"name": "r²SCAN, with Bader's analysis of the density", "program": "our DFT code", "known_error": "In our tests on over 100 crystals, our DFT code's and VASP's mean charges of an element differed by 0.01 e in the median, and by about 0.3 e at most, in perchlorates, where our DFT code's match a calculation with all the electrons."}, "notes": ["Sites are numbered by element in the order of the structure's list, and are given only where an element's atoms differ by 0.05 e or more.", "A Bader charge is not an oxidation state: in a salt it's usually smaller, and in an alloy it also counts how the atoms share the space.", "Our own script averages the atoms' charges, and gives any maximum of the density on a bond between two like atoms of a non-metal or metalloid to those atoms.", "Electrons between the atoms, as in an electride, count as an atom's unless the density has a maximum there.", "The values leave out spin–orbit coupling."], "caution": "The crystal's structure or ground state is in some doubt; see the notes after the results.", "values": {"mean_charges_e": {"Y": 1.55, "Sn": -0.62}, "charges_of_unlike_sites_e": {"Sn1": -0.29, "Sn2": -0.28, "Sn3": -0.94, "Sn4": -0.56, "Sn5": -1.03}, "mean_basin_volumes_Å3": {"Y": 17.2, "Sn": 30.3}}, "structure": {"origin_choice": 2, "cell": {"a": 4.335, "b": 4.423, "c": 19.383}, "sites": [["Y", "2a", 0.25, 0.25, 0.1276], ["Y", "2b", 0.25, 0.75, 0.6977], ["Sn", "2a", 0.25, 0.25, 0.4261], ["Sn", "2a", 0.25, 0.25, 0.5753], ["Sn", "2a", 0.25, 0.25, 0.8408], ["Sn", "2b", 0.25, 0.75, 0.0019], ["Sn", "2b", 0.25, 0.75, 0.2629]], "relaxed_in": "r²SCAN", "starting_structure": "a calculated one from the Materials Cloud three-dimensional crystals database, as copied in the data set Massive Atomic Diversity"}, "ground_state": {"method": "r²SCAN", "program": "our DFT code", "energy_above_hull_meV_per_atom": 0, "magnetic_order": "none"}, "notes_on_the_results": {"notes": ["The remaining notes are on the crystal's structure and ground state.", "Learned potentials relaxed some other structures of this formula and put them higher, and DFT didn't calculate them, so one may still be lower."]}, "run_times": {"this_property": ["Our DFT code, r²SCAN single point with Bader charges (14 atoms, 252 k-points): 17 s on 16 vCPUs (AMD EPYC)."]}}